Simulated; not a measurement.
{"film": "amorphous InGaZnO₄", "guest": "Ca", "charge": "+2", "method": "Plane-wave PAW DFT in our DFT code, at Γ, in fixed periodic cells with one added atom of the guest. Many starts were proposed by a learned potential, and r²SCAN found every structure here, with a cutoff of 330 eV, coarse grids and a held total spin. Energies are single points at those structures, with a free spin and the program's search for lower electronic states, in r²SCAN, r²SCAN+rVV10 and PBEsol at 570 eV, and in HSE06 and DD-PBE0 at 510 eV. (The cutoffs are smooth, and the program's warnings quote their upper ends, 10% higher.) Another method may prefer another site, spin or path than r²SCAN's. DD-PBE0 is PBE0 with 1/ε∞ of exact exchange, here 0.25. A full shell with a wide gap was tested for a magnetic state only in r²SCAN. There is no spin–orbit coupling, and no thermal or zero-point term. A cell's highest filled and lowest empty Kohn–Sham levels are given where they lie at the guest, shifted for its images, which can put them outside the gap.", "cells": "The film is modelled by 6 periodic cells, with no surface, which were chosen from 8 for a low energy and a wide gap. First the learned potential PET-MAD-S 1.6 quenched them from the melt at a median rate of about 60 K/ps, with springs to keep hot anions from pairing. r²SCAN, in an earlier build of our DFT code, then aged each by keeping whichever of over 100 local disturbances lowered it, and r²SCAN+rVV10 relaxed it to zero stress. This record uses 3 of them.", "check_against_measurements": "This film and charge haven't been checked. In the method's main check, which it missed, singly charged ions' barriers in SiO₂ and As₂Se₃ were about a quarter too low. Six looser comparisons were from 56% too low to 31% too high, and four disputed or doubtful measurements were missed by factors of 2 to 9.", "known_errors": "Cells' barriers scatter by a median 21% of their mean. A missed chain leaves a barrier too high, and a missed site too low. Searched twice as hard from another seed, 11 barriers under 2.8 eV moved by a mean of 7% (37% at worst). Higher ones are usually too high: 11 moved by a mean of 12% (39% at worst), mostly downwards. The RPA, at r²SCAN's structures, differed from 113 full shells' barriers by a mean of 4%, and VASP's r²SCAN from 14 barriers by 1%. In cells four times as large, 9 barriers at charge +1 moved by a mean of 1.4%, and 3 other saddles weren't found again. Real films have rarer and deeper traps, and other defects, than a few small cells do.", "film_alone": {"atoms_in_a_cell": {"Ga": 15, "In": 15, "O": 60, "Zn": 15}, "density_g_per_cm3": 6.12, "r²SCAN_permittivity_at_Γ_as_a_median_of_three_cells": {"static": 12.6, "optical": 3.97}, "gap_at_Γ_eV": {"r²SCAN": 1.51, "r²SCAN+rVV10": 1.47, "PBEsol": 0.96, "HSE06": 2.66, "DD-PBE0": 3.38}}, "definitions": "A cell's barrier is the highest top on the lowest chain of hops found that takes the guest from its lowest site to a site at least 10 Å away, and counts from the lowest site. The search, in r²SCAN, pulled the guest from the low sites in many directions, ran elastic bands between some of them, converged the saddles that mattered, and relaxed to both sides of each. The other methods were run only at the first site and r²SCAN's one or two highest tops, so they can miss their own highest. It's that atom's own barrier, with no field and no other defect. The charge is the whole cell's, and the barrier has no correction for its images. The film's strain energy is that of its atoms as they stand, with the guest taken away, over the untouched film. Its lasting change compares the last site with the first, each emptied and relaxed. Two of the film's atoms count as bonded up to 0.33 Å over their covalent radii's sum, unless both are Si, Ge, B or P and they share two or more N, O or C neighbours. A bond is listed as broken or made only if their distance also changes by over 0.5 Å, and a metal's contacts with metals, Si or Ge aren't listed.", "this_charge's_mean_energy_over_the_stablest_at_mid-gap_eV": {"r²SCAN": 0.0, "HSE06": 0.0}, "methods_spread_percent_of_r²SCAN's": 11, "methods_agree_on_the_cells'_order": true, "by_cell": {"cell 1": {"search": "14 paths that a learned potential proposed, 583 pulls and 19 bands met 158 sites and 76 converged saddles, in 14,985 force calls, of which the last 3,613 gained little or nothing.", "r²SCAN": {"lowest_site": {"film's_bonds_changed": {"broken": {"Ga–O": 1, "In–O": 3, "Zn–O": 1}, "made": {"Ga–O": 1, "In–O": 3, "Zn–O": 1}}, "neighbours_Å": "O 2.27, O 2.37, O 2.39, O 2.58, O 2.59, O 2.81", "guest's_Bader_charge_e": 1.63, "cell's_moment_μB": 0, "film's_strain_energy_eV": 2.57, "atoms_within_3.6_Å_of_the_guest_xyz": "O 1.56 -0.88 1.39; O -1.91 -0.01 1.41; O 1.01 0.97 -1.93; O 0.84 -2.05 -1.31; O 1.39 2.15 0.40; O -1.91 2.03 -0.40; Zn 2.06 0.97 1.80; O -2.73 -0.84 -1.17; O -1.47 -2.59 1.20; Ga -2.80 -1.49 0.63; Ga -2.71 0.96 -1.63; In 2.42 -2.38 0.18; Zn -1.19 0.71 3.16; In 2.11 -0.76 -2.65; Ga 2.14 2.44 -1.37; O 0.72 1.24 3.23"}, "highest_top": {"distance_from_the_lowest_site_Å": 6.5, "film's_bonds_changed_since_then": {"broken": {"Ga–O": 2, "In–O": 3, "Zn–O": 4}, "made": {"Ga–O": 2, "In–O": 3, "Zn–O": 4}}, "neighbours_Å": "O 2.25, O 2.29, O 2.36, O 2.41, O 2.48, O 2.50, O 2.77, Zn 2.78, Zn 2.87, Zn 2.88, O 2.98", "guest's_Bader_charge_e": 1.55, "cell's_moment_μB": 0, "film's_strain_energy_eV": 3.24, "atoms_within_3.6_Å_of_the_guest_xyz": "O -0.56 -0.28 2.16; O 1.91 1.15 0.50; O -1.59 -0.36 -1.70; O -1.75 1.61 0.39; O 0.37 1.68 -1.79; O -0.83 -2.35 0.21; O 1.98 -1.63 1.06; Zn 0.15 -0.10 -2.77; Zn 1.13 -2.61 -0.36; Zn 0.25 2.86 -0.23; Ga 1.21 -0.71 2.53; O 1.09 -1.75 -2.15; Ga -2.65 1.13 -1.22; Ga -1.88 -2.16 -1.36; Ga -2.28 0.87 2.15; Zn 3.30 -0.56 0.06; In -1.68 -2.08 2.35; In 2.57 2.06 -1.42"}, "hops": [{"top_eV": 1.07, "neighbours_at_the_top_Å": "O 2.32, O 2.38, O 2.38, O 2.49, O 2.59, O 2.92", "next_site_eV": 0.12, "neighbours_there_Å": "O 2.26, O 2.31, O 2.38, O 2.54, O 2.56, O 2.77, In 3.10", "guest_moves_Å": 0.8, "film's_largest_move_Å": 2.4, "lesser_sites_passed": 2}, {"top_eV": 1.72, "neighbours_at_the_top_Å": "O 2.10, O 2.23, O 2.24, O 2.77, O 2.86", "next_site_eV": 1.32, "neighbours_there_Å": "O 2.11, O 2.29, O 2.31, O 2.44, O 2.49, O 2.58, Zn 2.73, In 2.99", "guest_moves_Å": 2.8, "film's_largest_move_Å": 0.9}, {"top_eV": 1.75, "neighbours_at_the_top_Å": "O 2.12, O 2.31, O 2.38, O 2.45, O 2.52, O 2.52, Zn 2.62, O 2.98", "next_site_eV": 0.21, "neighbours_there_Å": "O 2.32, O 2.32, O 2.40, O 2.44, O 2.48, O 2.49, O 2.72", "guest_moves_Å": 1.0, "film's_largest_move_Å": 2.1, "lesser_sites_passed": 1}, {"top_eV": 1.87, "neighbours_at_the_top_Å": "O 2.19, O 2.20, O 2.33, O 2.54, O 2.87, O 2.90", "next_site_eV": 1.54, "neighbours_there_Å": "O 2.35, O 2.37, O 2.39, O 2.49, O 2.53, O 2.69, O 2.71, Zn 2.86, O 2.99", "guest_moves_Å": 3.0, "film's_largest_move_Å": 1.3}, {"top_eV": 2.14, "neighbours_at_the_top_Å": "O 2.25, O 2.29, O 2.36, O 2.41, O 2.48, O 2.50, O 2.77, Zn 2.78, Zn 2.87, Zn 2.88, O 2.98", "next_site_eV": 1.13, "neighbours_there_Å": "O 2.16, O 2.19, O 2.28, O 2.32, O 2.33", "guest_moves_Å": 1.8, "film's_largest_move_Å": 2.3, "lesser_sites_passed": 4}, {"top_eV": 1.96, "neighbours_at_the_top_Å": "O 2.31, O 2.31, O 2.33, O 2.43, O 2.47, O 2.78, O 2.83", "next_site_eV": 0.12, "neighbours_there_Å": "O 2.26, O 2.31, O 2.38, O 2.54, O 2.56, O 2.77, In 3.10", "guest_moves_Å": 4.2, "film's_largest_move_Å": 3.1, "lesser_sites_passed": 1}], "film's_bonds_changed_at_the_end": {"broken": {"Ga–O": 1, "In–O": 2, "Zn–O": 2}, "made": {"Ga–O": 1, "In–O": 2, "Zn–O": 2}}, "lasting_change_in_the_film_eV": -0.41}}, "cell 2": {"search": "12 paths that a learned potential proposed, 545 pulls and 13 bands met 268 sites and 93 converged saddles, in 25,844 force calls, of which the last 4,943 gained little or nothing. It had gone on from a lower site that was found after it first ended.", "r²SCAN": {"lowest_site": {"film's_bonds_changed": {"broken": {"Ga–O": 2, "In–O": 7, "Zn–O": 8}, "made": {"Ga–O": 2, "In–O": 10, "Zn–O": 6}}, "neighbours_Å": "O 2.25, O 2.27, O 2.28, O 2.30, O 2.49, O 2.63, O 2.98", "guest's_Bader_charge_e": 1.58, "cell's_moment_μB": 0, "film's_strain_energy_eV": 1.7, "atoms_within_3.6_Å_of_the_guest_xyz": "O 0.33 -2.09 0.76; O -1.06 1.82 -0.86; O 2.17 0.61 0.38; O -1.19 1.07 1.65; O -0.81 -1.10 -2.08; O 1.40 0.45 -2.18; Zn -1.97 0.56 -2.07; O -2.71 -1.22 -0.19; In -1.21 -2.73 -0.78; O 1.04 0.12 3.07; Ga 2.52 -0.06 2.05; In 0.45 2.41 -2.23; Ga 0.07 1.70 2.85; Ga -1.88 2.65 0.67; Ga 0.61 -0.87 -3.19; In 3.21 -0.35 -1.33"}, "highest_top": {"distance_from_the_lowest_site_Å": 8.3, "film's_bonds_changed_since_then": {"broken": {"Ga–O": 2, "In–O": 1, "Zn–O": 5}, "made": {"Ga–O": 1, "In–O": 2, "Zn–O": 6}}, "neighbours_Å": "O 2.24, O 2.24, O 2.26, O 2.28, O 2.59, O 2.61, O 2.85", "guest's_Bader_charge_e": 1.57, "cell's_moment_μB": 0, "film's_strain_energy_eV": 3.95, "atoms_within_3.6_Å_of_the_guest_xyz": "O -0.80 0.70 -1.97; O 1.89 -0.51 1.10; O -1.77 1.29 0.55; O -1.99 -1.11 -0.05; O 1.22 2.18 -0.68; O -0.42 -0.23 2.56; Ga -2.16 -0.41 1.70; Ga 0.88 1.38 -2.27; O 2.04 -0.08 -1.98; Ga -2.58 0.69 -1.08; Zn 1.43 0.88 2.46; Ga 2.97 -0.20 -0.38; In 1.15 -2.13 2.32; O -0.04 -3.28 1.01; O 1.08 2.71 1.88"}, "hops": [{"top_eV": 3.2, "neighbours_at_the_top_Å": "O 2.19, O 2.20, O 2.30, O 2.32, O 2.85, O 2.91", "next_site_eV": 2.24, "neighbours_there_Å": "O 2.26, O 2.26, O 2.38, O 2.40, O 2.41, O 2.51, O 2.98", "guest_moves_Å": 4.9, "film's_largest_move_Å": 1.6, "lesser_sites_passed": 2}, {"top_eV": 3.53, "neighbours_at_the_top_Å": "O 2.18, O 2.20, O 2.29, O 2.29, O 2.92", "next_site_eV": 0.95, "neighbours_there_Å": "O 2.26, O 2.31, O 2.36, O 2.37, O 2.37, O 2.68, O 2.75", "guest_moves_Å": 3.8, "film's_largest_move_Å": 2.8, "lesser_sites_passed": 1}, {"top_eV": 3.54, "neighbours_at_the_top_Å": "O 2.24, O 2.24, O 2.26, O 2.28, O 2.59, O 2.61, O 2.85", "next_site_eV": 0.59, "neighbours_there_Å": "O 2.14, O 2.25, O 2.26, O 2.34, O 2.42, O 2.67", "guest_moves_Å": 3.2, "film's_largest_move_Å": 2.6, "lesser_sites_passed": 1}, {"top_eV": 3.04, "neighbours_at_the_top_Å": "O 2.16, O 2.20, O 2.27, O 2.32, O 2.51, O 2.54, In 2.85", "next_site_eV": 1.63, "neighbours_there_Å": "O 2.21, O 2.25, O 2.25, O 2.35, O 2.43, O 2.49, O 2.57, In 2.90", "guest_moves_Å": 4.8, "film's_largest_move_Å": 2.5}], "film's_bonds_changed_at_the_end": {"broken": {"In–O": 3, "Zn–O": 3}, "made": {"In–O": 4, "Zn–O": 3}}, "lasting_change_in_the_film_eV": -0.31}}, "cell 3": {"search": "11 paths that a learned potential proposed, 785 pulls and 28 bands met 244 sites and 79 converged saddles, in 28,875 force calls, of which the last 3,764 gained little or nothing. It had gone on from a lower site that was found after it first ended.", "r²SCAN": {"lowest_site": {"film's_bonds_changed": {"broken": {"Ga–O": 5, "Zn–O": 6}, "made": {"Ga–O": 2, "Zn–O": 5}}, "neighbours_Å": "O 2.21, O 2.23, O 2.25, O 2.36, O 3.00, O 3.02", "guest's_Bader_charge_e": 1.6, "cell's_moment_μB": 0, "film's_strain_energy_eV": 2.5, "atoms_within_3.6_Å_of_the_guest_xyz": "O 1.27 1.73 -0.55; O -0.05 0.01 2.23; O -1.73 -1.22 -0.75; O 1.27 -1.96 -0.31; Zn -0.25 -2.27 -1.57; O -1.88 1.73 -1.58; O 2.76 -0.08 1.21; Ga 2.91 1.36 0.10; O -0.97 2.93 0.98; O -2.74 1.05 1.41; Ga -2.46 2.31 0.06; Ga 0.58 3.33 0.09; In -0.99 1.79 2.82; O 0.18 -1.36 -3.22; Zn -1.03 -1.52 3.02; In -3.40 -0.87 0.61"}, "highest_top": {"distance_from_the_lowest_site_Å": 4.6, "film's_bonds_changed_since_then": {"broken": {"Ga–O": 4, "In–O": 2, "Zn–O": 8}, "made": {"Ga–O": 6, "Zn–O": 7}}, "neighbours_Å": "O 2.13, O 2.19, O 2.30, O 2.44, O 2.57, In 2.71, O 2.84, O 2.92", "guest's_Bader_charge_e": 1.54, "cell's_moment_μB": 0, "film's_strain_energy_eV": 3.75, "atoms_within_3.6_Å_of_the_guest_xyz": "O 0.04 -1.96 0.83; O 0.66 1.15 -1.75; O -1.41 -0.82 -1.63; O -0.52 1.77 1.60; O 2.26 0.86 0.87; In 0.89 2.55 0.19; O 1.88 -1.41 -1.59; Ga -0.35 -1.40 2.50; Zn 0.17 -0.45 -2.87; O -1.98 -0.52 2.08; In -1.57 -2.53 -0.39; O -2.50 1.87 -0.89; Ga -2.72 0.38 -2.01; Zn 2.90 -1.83 -0.05; Ga -2.05 1.29 2.52; O 1.12 -0.60 3.29"}, "hops": [{"top_eV": 1.67, "neighbours_at_the_top_Å": "O 2.20, O 2.29, O 2.33, O 2.39, O 2.55, Zn 2.75, O 2.92", "next_site_eV": 1.11, "neighbours_there_Å": "O 2.28, O 2.29, O 2.31, O 2.44, O 2.59, O 2.74, In 2.92, O 2.93", "guest_moves_Å": 2.7, "film's_largest_move_Å": 3.1, "lesser_sites_passed": 4}, {"top_eV": 2.08, "neighbours_at_the_top_Å": "O 2.21, O 2.27, O 2.28, O 2.28, O 2.41, O 2.86", "next_site_eV": 1.71, "neighbours_there_Å": "O 2.19, O 2.27, O 2.30, O 2.33, O 2.52, O 2.76", "guest_moves_Å": 2.3, "film's_largest_move_Å": 1.8, "lesser_sites_passed": 1}, {"top_eV": 2.72, "neighbours_at_the_top_Å": "O 2.13, O 2.19, O 2.30, O 2.44, O 2.57, In 2.71, O 2.84, O 2.92", "next_site_eV": 1.75, "neighbours_there_Å": "O 2.23, O 2.26, O 2.27, O 2.27, O 2.34, O 2.48, In 2.83", "guest_moves_Å": 4.2, "film's_largest_move_Å": 1.6, "lesser_sites_passed": 6}, {"top_eV": 2.38, "top_is": "the highest point of a pull or a band, as no saddle converged", "neighbours_at_the_top_Å": "O 2.18, O 2.24, O 2.25, O 2.32, O 2.38, O 2.53", "next_site_eV": 1.72, "neighbours_there_Å": "O 2.18, O 2.19, O 2.26, O 2.33, O 2.42, O 2.53", "guest_moves_Å": 0.3, "film's_largest_move_Å": 1.5, "lesser_sites_passed": 2}, {"top_eV": 2.62, "neighbours_at_the_top_Å": "O 2.10, O 2.18, O 2.31, O 2.44, O 2.56, O 2.89, In 2.93", "next_site_eV": 0.74, "neighbours_there_Å": "O 2.21, O 2.22, O 2.22, O 2.39, O 2.41", "guest_moves_Å": 4.6, "film's_largest_move_Å": 1.5, "lesser_sites_passed": 3}, {"top_eV": 1.74, "neighbours_at_the_top_Å": "O 2.16, O 2.20, O 2.40, O 2.61, O 2.83, O 3.00, O 3.00", "next_site_eV": 1.7, "neighbours_there_Å": "O 2.17, O 2.22, O 2.30, O 2.35, O 2.97, O 3.00", "guest_moves_Å": 1.7, "film's_largest_move_Å": 1.4, "lesser_sites_passed": 1}], "film's_bonds_changed_at_the_end": {"broken": {"Ga–O": 5, "In–O": 2, "Zn–O": 14}, "made": {"Ga–O": 7, "In–O": 2, "Zn–O": 12}}, "lasting_change_in_the_film_eV": 0.82}}}, "doubts": ["Some of these results are doubtful; see the notes after them."], "notes_on_the_results": {"doubts": ["In cell 1 the guest leaves the film damaged, so a lower way probably exists, which may be a collective one.", "In cell 2 the guest leaves the film damaged, so a lower way probably exists, which may be a collective one.", "In cell 3 the guest leaves the film damaged, so a lower way probably exists, which may be a collective one."]}, "run_times": ["further relaxations at one charge, in r²SCAN at the searches' cutoff, in our DFT code, 3 runs (106 atoms): 1,094 to 1,262 s each on 8 vCPUs (AMD EPYC).", "a stretch of the search for hops, in r²SCAN at the searches' cutoff, in our DFT code, 11 runs (106 atoms): 4 to 8,082 s each on 8 vCPUs (AMD EPYC, Intel Xeon).", "bands that could complete a lower chain, in r²SCAN at the searches' cutoff, in our DFT code, 4 runs (106 atoms): 23 to 39 s each on one H100.", "a stretch of the search for hops, in r²SCAN at the searches' cutoff, in our DFT code, 8 runs (106 atoms): 336 to 1,361 s each on one H100.", "searches for saddles and their ends with a learned potential, and not DFT, 10 runs (106 atoms): 288 to 659 s each on one shared H100.", "saddles from proposed paths, in r²SCAN at the searches' cutoff, in our DFT code, 3 runs (106 atoms): 76 to 245 s each on one H100.", "single points in r²SCAN, with the search for lower states, in our DFT code, 14 runs (105 to 106 atoms): 118 to 389 s each on 8 vCPUs (AMD EPYC 9755).", "single points in r²SCAN, then r²SCAN+rVV10, then PBEsol, with the search for lower states, in our DFT code, 9 runs (106 atoms): 79 to 160 s each on 8 vCPUs (AMD EPYC 9755).", "single points in HSE06, then DD-PBE0, with the search for lower states, in our DFT code, 9 runs (106 atoms): 16 to 42 s each on one H100.", "relaxations of the film with the guest taken out, in r²SCAN at the searches' cutoff, in our DFT code, 5 runs (105 atoms): 116 to 415 s each on 4 vCPUs (AMD EPYC 9755).", "saddles from proposed paths, in r²SCAN at the searches' cutoff, in our DFT code, 2 runs (106 atoms): 1,530 to 4,151 s each on 8 vCPUs (AMD EPYC).", "a stretch of the search for hops, in r²SCAN at the searches' cutoff, in our DFT code (106 atoms): 4,873 s on 16 vCPUs (Intel Xeon)."]}